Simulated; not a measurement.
{"formula": "InSbSe3", "space_group": "Cmc2_1", "property": "electronic permittivity and Born charges", "method": {"name": "HSE06 perturbation theory, with the ions held, on the structure from r²SCAN+rVV10", "program": "dft", "known_error": "In our tests of HSE06 on 19 crystals without moments, the electronic permittivity was typically 2% from the measured one, and at worst 35% too low."}, "notes": ["Those differ slightly, which adds to the error of any difference between the runs, and can by itself fail a check.", "The structure's stability wasn't tested in HSE06.", "The values leave out spin–orbit coupling."], "caution": "Some of these results are doubtful; see the notes after them.", "values": {"electronic_permittivity": null, "refractive_index": null, "principal_refractive_indices": null, "birefringence": null, "reflectance_below_the_gap": null, "electronic_polarisability_Å3_per_formula_unit": null, "electronic_permittivity_tensor": null, "born_charges_e": null}, "structure": {"cell": {"a": 3.953, "b": 19.818, "c": 6.822}, "sites": [["In", "4a", 0, 0.1587, 0], ["Sb", "4a", 0, 0.3515, 0.0042], ["Se", "4a", 0, 0.0749, 0.6716], ["Se", "4a", 0, 0.2541, 0.3499], ["Se", "4a", 0, 0.4169, 0.6603]], "relaxed_in": "r²SCAN+rVV10", "starting_structure": "a calculated one from the Alexandria database"}, "ground_state": {"method": "r²SCAN+rVV10", "program": "dft", "energy_above_hull_meV_per_atom": 22, "magnetic_order": "none"}, "notes_on_the_results": {"notes": ["The numbers that follow are only as calculated, and are too unsure to count as results. The response to a field didn't converge with the k-points of our usual mesh, and no finer one was run.", "Electronic permittivity ε∞, with the ions held: 12.17 along a, 8.09 along b and 11.12 along c, with a mean of 10.46. Well below the gap and above the vibrations, the mean gives a refractive index of 3.234, and the birefringence is 0.643. Light that passes straight through the layers has indices of 3.334 and 3.488, which differ by 0.153.", "Born charges in e, as means over directions: In +3.64 (principal values +1.99, +4.34 and +4.59), Sb +4.19 (principal values +2.06, +4.71 and +5.79), Se1 −2.49 (principal values −4.33, −2.40 and −0.75), Se2 −3.08 (principal values −3.88, −3.28 and −2.09), Se3 −2.25 (principal values −3.90, −1.93 and −0.92).", "Where the gap without exact exchange is narrow or closed, as it is here, HSE06's electronic permittivity can be far off.", "The remaining notes are on the crystal's structure and ground state.", "In a separate calculation of its elastic constants at 0 K, a strain lowered the structure's energy, so it came out mechanically unstable. These values are for it undistorted.", "The crystal lies 22 meV per atom above another structure of this formula, one from the Materials Project in space group Pnma.", "In r²SCAN+rVV10, a gap as narrow as this crystal's is often half the real one, or less."]}, "run_times": {"this_property": ["HSE06 single point (10 atoms, 36 k-points): 34 s on 16 vCPUs (AMD EPYC).", "HSE06 DFPT permittivity and Born charges with their ground state (10 atoms, 36 k-points): 12 min on 32 vCPUs (AMD EPYC).", "r²SCAN DFPT permittivity and Born charges with their ground state (10 atoms, 36 k-points): 4.4 min on 16 vCPUs (AMD EPYC).", "r²SCAN DFPT permittivity and Born charges with their ground state (10 atoms, 135 k-points, further k-points of its own for the field's response): 67 s on 16 vCPUs (AMD EPYC).", "Together these used 7.8 vCPU-hours."]}}